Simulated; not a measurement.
{"formula": "AuAlTe2", "space_group": "Cc", "property": "one free layer's structure and bands, and the energy to peel it off the crystal", "method": {"name": "r²SCAN+rVV10, with HSE06 for the gap that is marked so", "program": "dft", "known_error": "In our tests its exfoliation energies lay within the wide scatter of measurements for three crystals and 35% under the one measurement for a fourth, the gaps of 11 monolayers were on average a fifth narrower than tunnelling spectra give on a substrate (which itself narrows them), and the ionisation energies of three dichalcogenides were within 0.15 eV of the usual values on a substrate, so that with the narrow gaps their affinities came out 0.4 to 0.6 eV too large, while wide-gap BN's ionisation energy was 1.5 eV too small. Those tests were all without HSE06."}, "notes": ["The layer's other figures leave out spin–orbit coupling.", "The shortest contact between the crystal's layers is Te–Te.", "The layer was relaxed with about 14 Å of vacuum between its images, keeping its symmetry, and wasn't tested for distortions or unstable vibrations. Its cell is converged to about 0.3% by its stress, with any steps made between relaxations in fixed cells.", "The space group and the ground state are the bulk crystal's, as are the sizes of the errors in the later notes, though their warnings about the method hold for the layer too.", "The remaining notes are on the crystal's structure and ground state.", "Without spin–orbit coupling, a narrow gap in r²SCAN+rVV10 of a compound of Sb, Te, Hg or Tl can be too wide as well as too narrow.", "With spin–orbit coupling a gap in r²SCAN+rVV10 is usually too narrow, so it needn't be nearer the real one than the gap without."], "caution": "Some of these results are doubtful; see the notes after them.", "values": {"exfoliation_energy_meV_per_Å2": 16.7, "exfoliation_energy_meV_per_atom": 85, "layer_band_gap_eV": 2.02, "layer_gap_is_direct": true, "layer_valence_top_at": "Γ", "layer_conduction_bottom_at": "Γ", "layer_band_gap_hse06_eV": 2.39, "layer_band_gap_with_spin_orbit_eV": 1.9, "layer_ionisation_energy_eV": 5.25, "layer_electron_affinity_eV": 3.24, "layer_magnetic_order": "none", "layer_thickness_between_outermost_nuclei_Å": 3.58, "layer_strain_when_freed_percent": {"least": -1.3, "greatest": 0.3}, "layer_spacing_in_the_crystal_Å": 5.89, "shortest_contact_between_layers_Å": 3.92}, "structure": {"free_layer": {"layer_group_in_its_standard_setting": "p11a", "cell": {"a": 6.194, "b": 6.558, "gamma": 98.01}, "columns": ["element", "x", "y", "height_Å"], "atoms": [["Au", 0.0006, 0.5047, -0.267], ["Au", 0.0006, 0.0047, 0.267], ["Al", 0.4109, 0.6043, -0.041], ["Al", 0.4109, 0.1043, 0.041], ["Te", 0.1936, 0.8325, -1.788], ["Te", 0.6218, 0.3766, -1.566], ["Te", 0.6218, 0.8766, 1.566], ["Te", 0.1936, 0.3325, 1.788]], "relaxed_in": "r²SCAN+rVV10"}, "bulk_crystal": {"cell": {"a": 8.422, "b": 11.79, "c": 6.274, "beta": 129.71}, "sites": [["Au", "4a", 0, 0.2252, 0], ["Al", "4a", 0.0974, 0.243, 0.6879], ["Te", "4a", 0.332, 0.0997, 0.1369], ["Te", "4a", 0.3643, 0.3815, 0.7409]], "relaxed_in": "r²SCAN+rVV10", "starting_structure": "a calculated one from the Alexandria database"}}, "ground_state": {"method": "r²SCAN+rVV10", "program": "dft", "energy_above_hull_meV_per_atom": 44, "magnetic_order": "none"}, "notes_on_the_results": {"notes": ["Where the edges lie is less sure than the gap, since other valleys may come close.", "In HSE06, by the DFT code, at the same positions and without spin–orbit coupling, the layer's gap is 2.39 eV, direct or nearly so. The crystal's gap in HSE06 is 1.50 eV.", "In the DFT code's r²SCAN+rVV10, the layer's gap is 1.90 eV with spin–orbit coupling and 2.02 eV without.", "The remaining notes are on the crystal's structure and ground state.", "Another structure of this formula, one from OQMD in space group Ibam, lies 37 meV per atom below the crystal."]}, "run_times": {"this_property": ["r²SCAN+rVV10 single point, 9 runs (8 atoms): from 17 s (16 k-points, cell with vacuum) to 21 s (80 k-points) on 4 vCPUs (AMD EPYC), summing to 2.8 min.", "r²SCAN+rVV10 relaxation in a fixed cell, 5 runs (8 atoms, 16 k-points, cell with vacuum): from 9 s (4 steps) to 13 s (6 steps) on 16 vCPUs (AMD EPYC), summing to 54 s.", "r²SCAN+rVV10 single point with band energies, 2 runs (8 atoms, 16 k-points, bands at 57 k-points, cell with vacuum): 20 to 23 s each on 16 vCPUs (AMD EPYC).", "r²SCAN+rVV10 single point with band energies, 4 runs (8 atoms, 16 k-points, cell with vacuum): from 26 s (bands at 10 k-points) to 40 s (bands at 20 k-points) on 4 vCPUs (AMD EPYC), summing to 2.0 min.", "HSE06 single point with band energies (8 atoms, 16 k-points, bands at 1 k-point, cell with vacuum): 18 s on 32 vCPUs (AMD EPYC).", "HSE06 single point with band energies (8 atoms, 60 k-points, bands at 1 k-point): 16 s on 16 vCPUs (AMD EPYC).", "r²SCAN+rVV10+SOC single point with band energies, 2 runs (8 atoms, 10 k-points, cell with vacuum): 21 s (bands at 16 k-points) and 25 s (with a search for the band edges over many further k-points) on 16 vCPUs (AMD EPYC).", "Together these used 71 vCPU-minutes."]}}